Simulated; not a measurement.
{"series": "the passivants of one O vacancy (at O228, a vacancy of O) in a stack of amorphous ZrO₂ on amorphous Al₂O₃, by the passivant", "what_changes": "the passivant", "about": "These values are gathered from the members' own records, and the series may have further members that aren't given here. A pair of members is compared in the methods that have both. The methods disagree on it if two put it in opposite orders, each by more than any stated margin, and it's otherwise too close to tell if one is within that margin. Signs are counted likewise. A percentage is null where the mean size is within the margin. Agreement between methods doesn't show that they're right.", "quantities": [{"quantity": "the binding energy against the free atoms or radicals, in eV, with the Fermi level at mid-gap in amorphous ZrO₂", "methods_and_checks": ["Plane-wave PAW DFT, with waves that fade out about a cutoff of 510 eV and end at 561, the one k-point (¼, ¼, ¼) and 0.01 eV of Gaussian smearing. The meta-GGA r²SCAN and the screened hybrid HSE06 each relaxed all the atoms, at a fixed lattice. The learned potential PET-MAD proposed the forms. Each defect is in its lowest held charge, and a group such as OH is whole unless a note says otherwise. A layer's band edges are calculated apart, in the same functional on a k-mesh, and lined up by the potential at its inner atoms. They are the bulk material's, and lack a thin layer's confinement, though a monolayer's are those of the lone sheet. A crystal's have r²SCAN's shift from spin–orbit coupling, which nothing else has, and a glass's lie in the tails of its bands. Against 10 measured activation energies of H₂'s reaction with dangling bonds and of the H's loss, with zero-point terms, HSE06 was 0.35 eV off on average (16% of their size). That missed our marks, but beat predicting no change between like cases. The others' mean misses were: HISS 0.36 eV (17%), r²SCAN 0.39 eV (18%). At the Si and Ge of a channel, its barriers counted from H₂ in the gas were on average 0.33 eV too low (21%), and its energies to free an H atom 0.48 eV too high (18%). Some of the measured barriers count from H₂ dissolved in the oxide, which could move that first error by 0.1 eV (6%) either way. Those are all in Si, SiGe, SiC or SiO₂, and no other material's, passivant's or step's energy was checked. r²SCAN's anharmonic X–H stretches were on average 2.6% from 12 measured ones, some of them on free surfaces. That failed our check, as it did no better between like cases than predicting no change. Against 10 measured levels of dangling bonds at Si and SiC under SiO₂, HSE06 was 0.58 eV off on average (28% of the gap). That failed our check, as it did no better between like cases than predicting no change. On Si its +1/0 levels were on average 0.31 eV too low (28%), and its 0/−1 levels 0.13 eV too high (12%). On SiC those of a C adatom over a second-layer C, which may not be the measured centre, were 2.01 eV too high (62%). Against 46 measured levels of main-group defects in bulk crystals, placed in the middle of such stacks' channels, HSE06 gave a value for 43, and was 0.13 eV off on average (7% of the gap). That missed our marks, but beat predicting no change between like cases. Against 24 measured levels of transition metals placed likewise, HSE06 was 0.18 eV off on average (13% of the gap). That passed our check. Against 9 measured levels in insulators, which are less surely assigned, HSE06 gave a value for 7, and was 0.54 eV off on average (8% of the insulator's calculated gap), mostly too low. That missed our marks, but beat predicting no change between like cases. Against 36 measured valence offsets at insulators, HSE06 was 0.73 eV off on average (36% of their size), mostly too low. That missed our marks, but beat predicting no change between like cases. HSE06's isotropic hyperfine couplings were a median of 22% from 9 measured ones. That missed our marks, but beat predicting no change between like cases."], "members": [{"member": "F", "note": "At mid-gap HSE06 has the charge +2 when bare, and +1 with the passivant. Bare: In HSE06's charge +2 and 0 the atoms that have moved or rebonded reach nearly or right across the cell, so that form may need its own periodic images. Bare: In HSE06 these atoms have left their sites in the clean stack, by up to 1.6 Å: in charge +1 and 0, Al131. The energies and levels of such a charge include that rearrangement. Bare: In charge +2 and 0 the atoms ended in different forms in HSE06 and r²SCAN, so part of their difference is one of structure.", "HSE06": 3.9, "HISS": 3.75, "r²SCAN": 4.69}, {"member": "H", "note": "At mid-gap HSE06 has the charge +2 when bare, and +3 with the passivant. Bare: In HSE06's charge +2 and 0 the atoms that have moved or rebonded reach nearly or right across the cell, so that form may need its own periodic images. In HSE06's charge +3 the passivant has left the vacancy's neighbours, and bonds only to O116. The vacancy has itself moved or spread, so that charge's energies and levels include a rearrangement, which the bare defect's may lack. In HSE06's charge +2 the passivant has left the vacancy's neighbours, and bonds only to O116. That charge's energies and levels are those of the open vacancy with the passivant beside it. Bare: In HSE06 these atoms have left their sites in the clean stack, by up to 1.6 Å: in charge +1 and 0, Al131. The energies and levels of such a charge include that rearrangement. Bare: In charge +2 and 0 the atoms ended in different forms in HSE06 and r²SCAN, so part of their difference is one of structure. With the passivant: In HSE06 these atoms have left their sites in the clean stack, by up to 1.7 Å: in charge +3, O88. The energies and levels of such a charge include that rearrangement.", "HSE06": 2.74, "HISS": 2.9}]}, {"quantity": "the energy that passivation takes up, in eV, with atoms exchanged with their elements and the Fermi level at mid-gap in amorphous ZrO₂"}]}